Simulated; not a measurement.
{"formula": "Y6GaP2Se3", "space_group": "C2/m", "property": "plasma frequency and Fermi velocity", "method": {"name": "r²SCAN", "program": "The DFT code and BoltzTraP2 26.3.1", "known_error": "In our tests on 28 metals, its plasma frequencies missed the measured ones by 13% in the median and were mostly too high, most of all in the magnets Fe and FeSn, at 1.7 and 2.6 times the measured."}, "notes": ["BoltzTraP2 interpolated the bands from 557 irreducible k-points. The sums over the Fermi surface are at 300 K, without spin–orbit coupling. The plasma frequency is Drude's, unscreened. All electrons are taken to have one mean free path λ, which isn't calculated. Correlations that make electrons heavier are left out."], "structure": {"cell": {"a": 17.88, "b": 4.021, "c": 8.263, "beta": 103.99}, "sites": [["Y", "4i", 0.1633, 0, 0.0941], ["Y", "4i", 0.1716, 0, 0.5716], ["Y", "4i", 0.4965, 0, 0.753], ["Ga", "2a", 0, 0, 0], ["P", "4i", 0.3322, 0, 0.6642], ["Se", "2c", 0, 0, 0.5], ["Se", "4i", 0.3315, 0, 0.169]], "relaxed_in": "r²SCAN", "starting_structure": "a calculated one from the Alexandria database"}, "values": {"plasma_frequency_eV": 3.03, "rms_fermi_velocity_1e5_m_per_s": 5.63, "resistivity_times_mean_free_path_1e-16_ohm_m2": 31.8, "lowest_plasma_frequency_eV": 2.71, "highest_plasma_frequency_eV": 3.18, "resistivity_times_mean_free_path_along_best_axis_1e-16_ohm_m2": 29.1, "resistivity_times_mean_free_path_along_worst_axis_1e-16_ohm_m2": 38.5}, "ground_state": {"method": "r²SCAN", "program": "dft", "energy_above_hull_meV_per_atom": 24, "magnetic_order": "none"}, "notes_on_the_results": {"notes": ["The plasma frequency is 2.71 eV at 19° from [10−1] and 3.18 across that direction, with a root mean square of 3.03. On their own k-mesh, these sums have 0.27 states per eV and atom at the Fermi level.", "The resistivity times λ is 29.1 × 10⁻¹⁶ Ω m² along b, 29.4 at 26° from the normal to the ab plane and 38.5 at 4° from [10−1], with a harmonic mean of 31.8."]}, "run_times": {"this_property": ["r²SCAN single point with band energies, 5 runs (12 atoms, 160 k-points): from 13 s (bands at 85 k-points) to 29 s (bands at 557 k-points) on 16 vCPUs (AMD EPYC), summing to 1.8 min.", "BoltzTraP2, band interpolation and Boltzmann transport, 3 runs (12 atoms, 4 bands): from 3 s (85 irreducible k-points) to 5 s (557 irreducible k-points) on 4 vCPUs (AMD EPYC), summing to 13 s.", "Together these used 29 vCPU-minutes."]}}